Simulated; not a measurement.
{"material": "amorphous SiO₂/largely crystalline HfO₂ with an oxide layer of 75% Al and 25% Ga", "family": "dipole layers between amorphous silica and largely crystalline hafnia", "design": {"dopant": "Ga", "codopant": "Al", "share": 75}, "added_cations_1e14_per_cm2": {"Al": 5.44, "Ga": 1.81}, "method": "Learned potentials made this structure. NEP89 quenched the two films, and PET-MAD relaxed them, and then, with every mass set to 25 u, melted the middle of the stack at 5000 K, held it at 3200 K for 4.5 ps, cooled it to 1400 K in 9 ps and then to 100 K, and relaxed it. r²SCAN at 500 eV (PAW, Γ point, dipole correction) then relaxed it for up to 12 steps, towards 0.12 eV/Å. Atoms tagged 0 stayed where the potentials put them, and those tagged 2 moved as one body. The undoped stacks' and crystalline oxides' values were calculated beforehand in the DFT code, with the same PAW files. A threshold shift is the vacuum step of a blank, which is the same stack with a layer of HfO₂, less this stack's.", "check_against_measurements": "This method missed its check: for six elements, differences between mean shifts were 0.32 V off, where 0.25 was allowed and predicting no change gives 0.44. That supports a large change's direction, and not its size. The other quantities are unchecked. Measured with Al alone, in other stacks: +40 mV for each 10¹⁴/cm² (Suarez-Segovia et al., IEEE Electron Device Letters), and +0.12 V for 0.56 nm of its oxide (Zheng et al., IEEE Transactions on Electron Devices, 2022). No measured shift was compared for Ga.", "limits": "There is no silicon channel, gate metal or fixed charge, and the layer was put at the interface by hand. The potentials have no explicit long-range electrostatics. PET-MAD's energies favour large dipoles more than r²SCAN's do, so it probably exaggerates differences between layers. The slab's free faces can set its gap. The melt's height is fixed by an assumed volume for each oxide, which the added thickness mostly repeats.", "note": "This is one small glass. Its step scatters from glass to glass by 0.6 to 1.2 V, depending on the layer, so only the mean of many is a prediction. A state's shares are as the DFT code divides it among the atoms, and another division would give other shares.", "zero_of_the_shifts": "The blank only adds HfO₂ to HfO₂, which should shift nothing, yet its vacuum step lies 0.26 ± 0.05 V from that of the stack with no layer, for an unknown cause. So the zero of these shifts is unsure by about that much, and those from the blank were mostly more negative than the measured ones.", "threshold_shift_of_all_cells_V": {"mean": 0.193, "standard_error": 0.076, "cells": 128, "mean_from_the_stack_with_no_layer": 0.458}, "r2SCAN": {"vacuum_step_hafnia_less_silica_eV": -2.081, "slab_gap_eV": 3.913, "highest_filled_state_shares": {"O": 0.95, "Si": 0.0, "Hf": 0.05, "Ga": 0.0, "Al": 0.0}, "lowest_empty_state_shares": {"O": 0.43, "Si": 0.0, "Hf": 0.57, "Ga": 0.0, "Al": 0.0}, "threshold_shift_V": 0.082, "largest_force_left_eV_per_angstrom": 0.118, "dopants": {"Al": {"effective_coordination_number": 4.2, "oxygen_bond_angstrom": 1.804, "share_of_its_oxygens_on_Si": 0.35, "share_of_its_oxygens_on_Hf": 0.65}, "Ga": {"effective_coordination_number": 3.75, "oxygen_bond_angstrom": 1.852, "share_of_its_oxygens_on_Si": 0.75, "share_of_its_oxygens_on_Hf": 0.12}}, "Si_O_Si_bridges": 40, "oxygens_on_one_Si": 16, "O_O_bonds": 0}, "HSE06_on_that_structure": {"vacuum_step_hafnia_less_silica_eV": -2.219, "slab_gap_eV": 4.959}, "structure_from_the_learned_potentials": {"cell_angstrom": [10.5, 10.5, 28.0], "elements": "O O O O Si O O Si O O O Si O O Si O O Si O O O O O O O O O O Si O Si O Si O O Si O Si O O O O Si O Si O O Si O O Si Si Si O O Si O O O O O Si Si O Si Si O Si Si Si O O O O O O O O O O O Hf Hf O Hf Hf O O O O O O O O O O O O O Hf O Hf O Hf O O O Hf O O O O Hf O O O O O Hf O Hf O Hf Hf Hf Hf Hf Hf Hf Hf O O O Hf Hf O O Hf O O O Hf O Hf Ga O Al O Al O O Al Al Ga O Al O O Al O O O O O", "tags": "10111101010011110011001101001001100010001001010101010111000000010100100111211111222121211122212122222212121112221111221211211111212212222222111211111111111111111111", "positions_angstrom": [[0.913, 2.047, 9.548], [8.316, 8.392, 5.292], [2.708, 5.49, 11.614], [2.257, 0.48, 12.21], [0.841, 2.934, 13.267], [6.976, 5.381, 13.679], [6.318, 6.711, 5.113], [3.41, 5.691, 16.102], [1.421, 1.264, 5.367], [6.623, 0.793, 10.23], [6.534, 1.057, 5.792], [5.37, 5.598, 5.805], [5.488, 8.966, 9.919], [4.163, 4.976, 9.406], [8.709, 7.537, 10.8], [0.687, 3.211, 11.693], [9.181, 1.003, 5.433], [1.27, 0.757, 8.664], [7.785, 10.314, 12.596], [9.121, 1.473, 10.957], [0.269, 9.429, 5.568], [5.67, 9.144, 5.6], [7.5, 7.253, 11.883], [3.493, 7.466, 9.014], [2.613, 5.385, 7.408], [4.984, 4.097, 11.821], [7.86, 4.992, 7.969], [8.038, 2.604, 7.15], [4.205, 5.23, 11.016], [3.978, 0.631, 5.568], [2.709, 4.539, 6.024], [9.133, 6.246, 9.898], [4.309, 7.96, 10.35], [3.137, 3.019, 6.321], [5.168, 0.045, 7.865], [8.206, 8.943, 8.192], [1.534, 10.081, 9.744], [0.126, 0.5, 5.95], [1.202, 4.577, 5.431], [2.591, 0.856, 7.737], [10.115, 2.049, 13.652], [9.595, 8.329, 7.613], [6.825, 8.054, 5.874], [4.924, 6.705, 11.148], [2.78, 1.459, 6.236], [3.968, 0.55, 10.189], [8.992, 4.563, 5.63], [7.074, 6.964, 13.433], [10.44, 6.802, 5.639], [6.987, 2.147, 12.578], [10.389, 5.257, 6.112], [2.712, 10.241, 10.878], [3.793, 6.082, 8.248], [9.865, 8.151, 11.767], [9.396, 3.7, 9.783], [7.644, 1.047, 11.506], [3.939, 5.173, 5.136], [8.042, 10.459, 7.626], [7.034, 8.044, 7.503], [0.086, 0.824, 7.563], [4.993, 6.322, 7.205], [9.786, 8.22, 5.998], [7.77, 4.099, 6.62], [8.242, 8.744, 9.783], [9.235, 4.966, 8.839], [5.35, 0.032, 9.507], [6.305, 4.276, 5.961], [5.329, 0.082, 6.242], [10.256, 2.568, 10.528], [7.97, 1.132, 6.515], [10.423, 5.112, 7.747], [3.236, 8.747, 11.277], [6.936, 10.45, 18.781], [9.688, 3.556, 19.175], [5.661, 7.03, 22.833], [1.808, 7.55, 19.009], [4.862, 0.433, 13.717], [7.038, 4.044, 18.834], [4.78, 4.879, 16.777], [9.933, 10.456, 19.238], [8.424, 1.779, 21.07], [1.704, 8.776, 22.459], [4.29, 0.027, 21.36], [8.342, 7.678, 14.354], [9.537, 3.529, 21.36], [8.736, 5.29, 18.576], [5.702, 5.273, 20.877], [0.361, 2.351, 16.268], [10.366, 7.897, 16.624], [1.746, 9.572, 17.387], [8.103, 7.025, 22.885], [2.851, 0.026, 22.884], [3.175, 5.277, 21.072], [9.866, 0.14, 16.669], [0.41, 7.028, 22.831], [3.629, 5.614, 14.49], [5.661, 3.526, 22.835], [0.453, 8.775, 20.874], [2.852, 3.526, 22.887], [1.703, 5.276, 22.459], [8.102, 0.026, 22.883], [6.956, 8.775, 22.46], [7.838, 8.546, 17.158], [1.704, 1.774, 22.459], [2.166, 4.747, 16.458], [0.452, 5.277, 20.873], [1.75, 2.157, 18.549], [6.378, 8.488, 18.684], [4.584, 7.14, 19.184], [3.174, 1.778, 21.071], [8.426, 8.776, 21.07], [8.423, 5.278, 21.069], [0.206, 8.598, 18.616], [5.609, 2.018, 17.486], [1.352, 7.566, 14.132], [5.771, 2.852, 14.676], [8.102, 3.528, 22.887], [5.702, 1.768, 20.877], [1.094, 9.001, 15.439], [0.451, 1.768, 20.875], [5.428, 5.27, 18.788], [3.953, 10.42, 19.154], [6.954, 1.775, 22.461], [4.865, 9.167, 15.067], [3.574, 1.789, 18.464], [3.251, 8.543, 18.218], [2.035, 5.912, 13.394], [10.357, 1.755, 18.294], [4.289, 3.528, 21.363], [6.829, 2.029, 19.041], [2.852, 7.026, 22.885], [5.702, 8.774, 20.877], [4.391, 3.49, 19.272], [9.54, 0.027, 21.358], [6.954, 5.276, 22.461], [3.174, 8.776, 21.07], [0.411, 3.528, 22.829], [4.289, 7.028, 21.36], [5.662, 0.028, 22.833], [0.41, 0.027, 22.831], [3.29, 7.253, 16.512], [7.864, 0.117, 16.835], [9.555, 7.031, 19.233], [9.54, 7.027, 21.358], [6.196, 3.844, 13.119], [6.384, 10.313, 15.455], [3.121, 0.76, 13.685], [5.764, 7.796, 13.974], [1.876, 3.124, 15.837], [3.404, 2.368, 16.444], [8.1, 1.347, 15.158], [9.858, 1.23, 15.146], [8.754, 7.353, 16.135], [9.162, 9.154, 13.109], [6.998, 6.553, 18.738], [6.557, 1.172, 14.166], [2.897, 9.911, 14.89], [0.927, 4.396, 13.992], [5.008, 3.099, 16.203], [5.115, 8.854, 17.171], [10.282, 9.996, 14.295], [8.68, 5.719, 16.709], [8.327, 1.874, 17.821], [2.215, 2.315, 14.09]]}, "structure_after_r2SCAN": {"cell_angstrom": [10.5, 10.5, 28.0], "elements": "O O O O Si O O Si O O O Si O O Si O O Si O O O O O O O O O O Si O Si O Si O O Si O Si O O O O Si O Si O O Si O O Si Si Si O O Si O O O O O Si Si O Si Si O Si Si Si O O O O O O O O O O O Hf Hf O Hf Hf O O O O O O O O O O O O O Hf O Hf O Hf O O O Hf O O O O Hf O O O O O Hf O Hf O Hf Hf Hf Hf Hf Hf Hf Hf O O O Hf Hf O O Hf O O O Hf O Hf Ga O Al O Al O O Al Al Ga O Al O O Al O O O O O", "tags": "10111101010011110011001101001001100010001001010101010111000000010100100111211111222121211122212122222212121112221111221211211111212212222222111211111111111111111111", "positions_angstrom": [[0.906, 2.047, 9.532], [8.316, 8.392, 5.292], [2.57, 5.53, 11.448], [2.166, 0.516, 12.164], [0.622, 3.094, 13.218], [6.851, 5.374, 13.559], [6.318, 6.711, 5.113], [3.198, 5.586, 15.906], [1.421, 1.264, 5.367], [6.591, 0.805, 10.141], [6.534, 1.057, 5.792], [5.37, 5.598, 5.805], [5.448, 8.962, 9.941], [4.183, 4.963, 9.375], [8.668, 7.515, 10.755], [0.627, 3.221, 11.626], [9.181, 1.003, 5.433], [1.27, 0.757, 8.664], [7.653, 10.317, 12.503], [9.089, 1.437, 10.9], [0.269, 9.429, 5.568], [5.67, 9.144, 5.6], [7.401, 7.241, 11.759], [3.473, 7.462, 9.017], [2.613, 5.385, 7.408], [4.798, 4.058, 11.812], [7.86, 4.992, 7.969], [8.038, 2.604, 7.15], [4.097, 5.221, 10.977], [3.978, 0.631, 5.568], [2.709, 4.539, 6.024], [9.141, 6.234, 9.887], [4.267, 7.952, 10.364], [3.137, 3.019, 6.321], [5.168, 0.045, 7.865], [8.206, 8.943, 8.192], [1.509, 10.064, 9.726], [0.126, 0.5, 5.95], [1.202, 4.577, 5.431], [2.591, 0.856, 7.737], [9.845, 2.265, 13.578], [9.595, 8.329, 7.613], [6.825, 8.054, 5.874], [4.84, 6.683, 11.171], [2.78, 1.459, 6.236], [3.933, 0.542, 10.188], [8.992, 4.563, 5.63], [6.927, 6.951, 13.289], [10.44, 6.802, 5.639], [6.896, 2.148, 12.459], [10.389, 5.257, 6.112], [2.671, 10.245, 10.872], [3.793, 6.082, 8.248], [9.807, 8.094, 11.754], [9.348, 3.672, 9.744], [7.59, 1.06, 11.414], [3.939, 5.173, 5.136], [8.042, 10.459, 7.626], [7.034, 8.044, 7.503], [0.086, 0.824, 7.563], [4.993, 6.322, 7.205], [9.786, 8.22, 5.998], [7.77, 4.099, 6.62], [8.234, 8.759, 9.779], [9.235, 4.966, 8.839], [5.306, 0.02, 9.493], [6.305, 4.276, 5.961], [5.329, 0.082, 6.242], [10.217, 2.547, 10.48], [7.97, 1.132, 6.515], [10.423, 5.112, 7.747], [3.196, 8.753, 11.292], [6.773, 10.332, 18.569], [9.483, 3.436, 18.979], [5.456, 6.903, 22.598], [1.605, 7.406, 18.799], [4.698, 0.461, 13.639], [6.838, 3.922, 18.561], [4.592, 4.771, 16.553], [9.713, 10.328, 19.02], [8.218, 1.652, 20.836], [1.498, 8.648, 22.225], [4.085, -0.1, 21.125], [8.194, 7.68, 14.206], [9.332, 3.402, 21.125], [8.529, 5.177, 18.336], [5.496, 5.146, 20.642], [0.148, 2.28, 16.153], [10.221, 7.834, 16.4], [1.561, 9.518, 17.288], [7.898, 6.898, 22.651], [2.646, -0.101, 22.649], [2.969, 5.15, 20.837], [9.746, 0.021, 16.435], [0.205, 6.901, 22.597], [3.349, 5.584, 14.294], [5.456, 3.399, 22.6], [0.248, 8.648, 20.64], [2.646, 3.399, 22.652], [1.498, 5.149, 22.224], [7.897, -0.101, 22.649], [6.75, 8.648, 22.226], [7.7, 8.423, 16.995], [1.498, 1.647, 22.225], [1.994, 4.627, 16.34], [0.246, 5.15, 20.638], [1.613, 2.138, 18.265], [6.192, 8.38, 18.46], [4.395, 7.018, 18.97], [2.969, 1.651, 20.836], [8.22, 8.649, 20.836], [8.218, 5.15, 20.835], [0.017, 8.466, 18.4], [5.443, 1.891, 17.31], [1.268, 7.717, 14.01], [5.666, 2.804, 14.546], [7.897, 3.401, 22.652], [5.496, 1.641, 20.643], [0.887, 9.122, 15.303], [0.246, 1.64, 20.641], [5.232, 5.155, 18.555], [3.788, 10.29, 18.962], [6.749, 1.648, 22.227], [4.701, 9.156, 14.878], [3.428, 1.655, 18.273], [3.053, 8.4, 18.022], [1.81, 6.045, 13.172], [10.204, 1.649, 18.158], [4.083, 3.401, 21.129], [6.698, 1.903, 18.839], [2.646, 6.899, 22.65], [5.497, 8.647, 20.642], [4.192, 3.385, 19.046], [9.335, -0.1, 21.123], [6.749, 5.149, 22.227], [2.969, 8.649, 20.835], [0.206, 3.401, 22.594], [4.084, 6.901, 21.126], [5.456, -0.1, 22.598], [0.205, -0.1, 22.597], [3.111, 7.126, 16.378], [7.748, -0.014, 16.643], [9.347, 6.906, 19.008], [9.334, 6.9, 21.123], [6.089, 3.82, 13.023], [6.306, 10.164, 15.233], [2.953, 0.852, 13.657], [5.6, 7.767, 13.805], [1.715, 2.98, 15.862], [3.28, 2.214, 16.253], [7.924, 1.302, 15.041], [9.667, 1.259, 14.962], [8.62, 7.263, 15.94], [9.024, 9.152, 12.997], [6.805, 6.429, 18.506], [6.432, 1.118, 14.013], [2.732, 9.993, 14.846], [0.648, 4.613, 13.781], [4.86, 3.001, 16.038], [4.936, 8.779, 16.958], [10.162, 10.125, 14.053], [8.529, 5.621, 16.483], [8.194, 1.744, 17.631], [1.96, 2.402, 14.052]]}, "run_times": ["melt and quench of 2 cells with the learned potential PET-MAD, 64 runs (164 atoms): 2,020 to 6,448 s each on 4 vCPUs (AMD EPYC, Intel Xeon).", "r²SCAN relaxation, 128 runs (164 atoms): 102 to 666 s each on 16 vCPUs (AMD EPYC, Intel Xeon).", "HSE06 single point, 4 runs (164 atoms): 408 to 1,128 s each on 16 vCPUs (AMD EPYC, Intel Xeon)."]}